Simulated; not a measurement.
{"reaction": "MoCl2(NH2)3 → MoCl(NH2)3 + Cl", "what": "Loss of Cl from triamidodichloromolybdenum as a radical, in the gas", "ligands": {"NH2": "amido"}, "about": "Each species is calculated as one uncharged molecule in vacuum, in its lowest form found, whatever its form in a real solid, liquid or vapour. Molecules are chosen to fill series, and some have never been made.", "series": ["Loss of Cl from MoCl2Z3 as a radical, in the gas", "Loss of Cl from MoClₙ(NH2)₅₋ₙ as a radical, in the gas"], "method": {"program": "Our DFT code, in Gaussian basis sets, with all electrons and scalar relativity (X2C).", "structures": "Shapes, conformers and spins were searched with the learned potential OrbMol-v2. The lowest few of each spin were then relaxed in PBE0-D3(BJ), which also gave the harmonic vibrations. That used x2c-TZVPPall on C and H, and the energies' basis on other atoms.", "energies": "Single points on those structures, each with a search for lower electronic states, in x2c-TZVPPall (quadruple zeta from K on) with added diffuse functions, and with no counterpoise correction. Open shells are unrestricted, and so is a singlet where that lowers it. Each species has the spin that is lowest in ωB97M-V, which is the main method. ωB97M(2) is a double hybrid. Its second-order term can fail badly for a partly filled d shell, above all in the first row.", "CCSD(T)": "On restricted Hartree–Fock orbitals, in x2c-TZVPPall, plus MP2's change on going to x2c-QZVPPall with added diffuse functions. Hf to Hg instead have cc-pwCVTZ-PP and cc-pwCVQZ-PP, with core potentials. The valence is correlated, with any shells just under it, and the rest is frozen. It isn't extrapolated to a complete basis.", "ωB97M-V in PySCF": "A repeat in a second code, PySCF, on the same structures, in def2-TZVPPD, which has core potentials beyond Kr and otherwise no relativity.", "thermal_terms": "An ideal gas at 1 bar, of rigid rotors with PBE0-D3(BJ)'s unscaled harmonic vibrations. The entropy of modes under about 100 cm⁻¹ is damped by Grimme's formula. Only one conformer counts, so entropies and free energies of floppy molecules are rough. All the methods share these terms, and the spin–orbit shift.", "charges_and_bond_orders": "Intrinsic charges and spin populations come from our DFT code's own form of intrinsic atomic orbitals, and bond orders are Wiberg–Mayer indices in similar orbitals.", "spin_orbit_coupling": "Its shift is that of self-consistent two-component PBE0, in a triple-zeta basis with spin–orbit core potentials on heavy atoms. A light degenerate radical has its first-order lowering instead, and a free F, Cl or Br atom has its hydride's shift plus that lowering (an atom's from our DFT code's built-in PBE atom)."}, "check_against_measurements": "On 30 measured transition metals' bond enthalpies (nearly all to F, Cl or methyl, and none of them to Zr or Hf), ωB97M-V is off by a mean of 18 kJ/mol (4.8%), and passes the marks that were set beforehand. Its changes between like molecules are 23% off, and 47 of the 49 clear ones have the right sign. The other methods' mean errors are PBE0-D3(BJ) 3.7%, r²SCAN-D4 6.2%, ωB97M(2) 5.3%, CCSD(T) 3.8% on 25. CCSD(T)'s leaves out 1 case with a free Cu atom or opposed spins, withheld by a rule made after this check showed that such values can be far off.", "check_of_the_search": "Of 139 random reactions that were searched again, with 2.5 times the effort and other random starts, 0 of 263 species and 2 of 32 saddles came out over 4 kJ/mol lower. The largest fall in a barrier was 41 kJ/mol (13%). The reaction enthalpies moved by a mean of 0.1 kJ/mol (0.04%). That leaves out 1 whose repeat hadn't ended.", "doubts": ["Some of these results are doubtful; see the notes after them."], "products_less_reactants": {"enthalpy_at_298_K_kJ_per_mol": {"ωB97M-V": 317.9, "PBE0-D3(BJ)": 327.5, "r²SCAN-D4": 347.2, "ωB97M(2)": 333.8, "CCSD(T)": 327.3, "ωB97M-V in PySCF": 318.1}, "agreement": "The 6 values agree on its sign. They span 29 kJ/mol, or 9% of ωB97M-V's.", "its_parts_kJ_per_mol": {"ωB97M-V electronic energy": 327.9, "spin–orbit shift": -3.8, "PBE0-D3(BJ) zero-point energy": -10.6, "heating to 298 K": 4.4}, "PBE0-D3(BJ)_entropy_at_298_K_J_per_mol_K": 158, "ωB97M-V_Gibbs_energy_at_1_bar_kJ_per_mol": {"298 K": 271, "500 K": 238, "700 K": 206}, "D3(BJ)_dispersion's_part_of_PBE0's_value_kJ_per_mol": 10.4}, "the_broken_bond_in_PBE0-D3(BJ)": {"ligand": "Cl", "distances_Å": {"Mo–Cl": 2.335}, "bond_order": 0.73, "relaxed_force_constant_N_per_m": 178, "ligand's_intrinsic_charge_e": -0.44, "ligand's_Bader_charge_e": -0.58, "electronic_energy_to_part_the_unrelaxed_fragments_kJ_per_mol": 390, "their_relaxation_afterwards_kJ_per_mol": {"the rest": -53, "the ligand": 0}}, "ceilings_on_the_rate": {"method": "A rough ceiling, as no path was searched: the equilibrium constant, times the rate at which the two products would rejoin if every collision of hard spheres 5 Å across did so, and at most kT/h. A barrier to rejoining, a change of spin or the need to line up makes the real rate lower, perhaps by powers of ten. It's the forward rate alone, in the high-pressure limit, so a small molecule at a reactor's pressure can be far slower, and a surface far faster. The rates aren't checked against measurements, and an error of 10 kJ/mol changes one 8-fold at 300 °C. The methods share their entropies, whose error can be tenfold too, and isn't in the spread.", "200 °C": {"log10_of_the_rate_per_s": {"ωB97M-V": -16.9, "PBE0-D3(BJ)": -18.0, "r²SCAN-D4": -20.2, "ωB97M(2)": -18.7, "CCSD(T)": -18.0}, "spread_across_methods_in_powers_of_ten": 3.2, "in_ωB97M-V": {"set_by": "the products' parting", "ΔH_kJ_per_mol": 319, "log10_of_the_prefactor_of_exp(−ΔH/RT)_per_s": 18.3}}, "300 °C": {"log10_of_the_rate_per_s": {"ωB97M-V": -10.8, "PBE0-D3(BJ)": -11.7, "r²SCAN-D4": -13.5, "ωB97M(2)": -12.3, "CCSD(T)": -11.7}, "spread_across_methods_in_powers_of_ten": 2.7, "in_ωB97M-V": {"set_by": "the products' parting", "ΔH_kJ_per_mol": 319, "log10_of_the_prefactor_of_exp(−ΔH/RT)_per_s": 18.3}}, "400 °C": {"log10_of_the_rate_per_s": {"ωB97M-V": -6.5, "PBE0-D3(BJ)": -7.3, "r²SCAN-D4": -8.8, "ωB97M(2)": -7.8, "CCSD(T)": -7.3}, "spread_across_methods_in_powers_of_ten": 2.3, "in_ωB97M-V": {"set_by": "the products' parting", "ΔH_kJ_per_mol": 319, "log10_of_the_prefactor_of_exp(−ΔH/RT)_per_s": 18.2}}}, "species": [{"species": "MoCl2(NH2)3", "name": "triamidodichloromolybdenum", "formula": "H6Cl2MoN3", "spin": "doublet", "⟨S²⟩_in_ωB97M-V": 0.758, "starts_relaxed": {"by the learned potential": 32, "by DFT, until clearly higher": 3}, "in_PBE0-D3(BJ)": {"bonds_to_the_centre": [{"ligand": "Cl", "count": 2, "distances_Å": {"Mo–Cl": 2.335}, "bond_order": 0.73, "relaxed_force_constant_N_per_m": 178, "ligand's_intrinsic_charge_e": -0.44}, {"ligand": "NH2", "count": 2, "distances_Å": {"Mo–N": 1.927}, "bond_order": 1.05, "relaxed_force_constant_N_per_m": 345, "ligand's_intrinsic_charge_e": -0.23}, {"ligand": "NH2", "count": 1, "distances_Å": {"Mo–N": 1.885}, "bond_order": 1.22, "relaxed_force_constant_N_per_m": 414, "ligand's_intrinsic_charge_e": -0.11}], "angles_degrees": {"Cl–Mo–Cl": [155], "Cl–Mo–N": [85, 102], "N–Mo–N": [113, 135]}, "centre's_charge_e": {"intrinsic": 1.44, "Bader": 2.25}, "centre's_intrinsic_spin_population": 1.0, "dipole_moment_D": 1.87, "highest_filled_level_eV": -6.73, "orbital_gap_eV": 3.83, "zero_point_energy_kJ_per_mol": 213.7, "entropy_at_298_K_J_per_mol_K": 397, "strongest_harmonic_infrared_bands_[cm⁻¹,km/mol]": [[358, 114], [538, 176], [571, 140], [753, 140], [3565, 133]], "atoms_Å": "Mo 0.000 0.000 0.000; Cl 0.252 -1.159 -2.011; Cl -0.652 1.787 1.354; N 1.290 1.231 -0.732; H 1.327 2.193 -0.424; H 1.661 1.108 -1.663; N 0.759 -1.190 1.248; H 1.736 -1.184 1.505; H 0.234 -1.905 1.732; N -1.889 -0.292 -0.252; H -2.573 0.323 0.165; H -2.240 -0.762 -1.075"}}, {"species": "MoCl(NH2)3", "name": "triamidochloromolybdenum", "formula": "H6ClMoN3", "spin": "triplet", "⟨S²⟩_in_ωB97M-V": 2.01, "spins_tried": ["singlet", "triplet"], "electronic_energies_of_other_low_spins_over_this_one_kJ_per_mol": {"singlet": {"ωB97M-V": 9.4, "PBE0-D3(BJ)": 17.6, "r²SCAN-D4": 27.1, "ωB97M(2)": 0.5}}, "starts_relaxed": {"by the learned potential": 66, "by DFT, until clearly higher": 5}, "in_PBE0-D3(BJ)": {"bonds_to_the_centre": [{"ligand": "Cl", "count": 1, "distances_Å": {"Mo–Cl": 2.326}, "bond_order": 0.77, "relaxed_force_constant_N_per_m": 188, "ligand's_intrinsic_charge_e": -0.47}, {"ligand": "NH2", "count": 1, "distances_Å": {"Mo–N": 1.938}, "bond_order": 1.03, "relaxed_force_constant_N_per_m": 345, "ligand's_intrinsic_charge_e": -0.3}, {"ligand": "NH2", "count": 2, "distances_Å": {"Mo–N": 1.926}, "bond_order": 1.07, "relaxed_force_constant_N_per_m": 355, "ligand's_intrinsic_charge_e": -0.27}], "angles_degrees": {"Cl–Mo–N": [94, 127], "N–Mo–N": [110, 120]}, "centre's_charge_e": {"intrinsic": 1.32, "Bader": 1.99}, "centre's_intrinsic_spin_population": 1.88, "dipole_moment_D": 3.56, "highest_filled_level_eV": -5.56, "orbital_gap_eV": 3.87, "zero_point_energy_kJ_per_mol": 203.1, "entropy_at_298_K_J_per_mol_K": 391, "strongest_harmonic_infrared_bands_[cm⁻¹,km/mol]": [[471, 181], [512, 110], [699, 171], [705, 116], [3544, 110]], "atoms_Å": "Mo 0.000 0.000 0.000; Cl 1.376 1.071 1.540; N -1.527 0.745 -0.932; H -1.451 1.342 -1.745; H -2.442 0.847 -0.515; N -0.568 -1.360 1.240; H -0.198 -1.377 2.181; H -0.940 -2.262 0.980; N 1.431 -0.363 -1.236; H 2.379 -0.089 -1.015; H 1.419 -1.083 -1.945"}}, {"species": "Cl", "name": "chlorine atom", "formula": "Cl", "smiles": "[Cl]", "spin": "doublet", "⟨S²⟩_in_ωB97M-V": 0.752}], "notes_on_the_results": {"doubts": ["In ωB97M-V the singlet of MoCl(NH2)3 is only 9 kJ/mol higher, which is too little to be sure of its spin."]}, "run_times": ["search over shapes, conformers and spins, with the learned potential OrbMol-v2, 2 runs (11 to 12 atoms): 53 to 120 s each on 4 vCPUs (AMD EPYC, Intel Xeon).", "PBE0-D3(BJ) relaxations and vibrations, in our DFT code (12 atoms): 371 s on 8 vCPUs (AMD EPYC).", "single points in four functionals, with PBE0's charges and bond orders, in our DFT code (12 atoms): 77 s on 8 vCPUs (AMD EPYC).", "PBE0-D3(BJ) relaxations and vibrations, in our DFT code, 2 runs (1 to 11 atoms): 5 to 1,133 s each on 4 vCPUs (AMD EPYC, Intel Xeon).", "single points in four functionals, with PBE0's charges and bond orders, in our DFT code, 3 runs (1 to 11 atoms): 7 to 200 s each on 4 vCPUs (AMD EPYC, Intel Xeon).", "PBE0 single points without and with spin–orbit coupling, in our DFT code, 3 runs (2 to 12 atoms): 3 to 86 s each on 4 vCPUs (AMD EPYC).", "CCSD(T) in a triple-zeta basis, and MP2 in a quadruple-zeta one, in our DFT code, 2 runs (11 to 12 atoms): 280 to 695 s each on 16 vCPUs (AMD EPYC).", "CCSD(T) in a triple-zeta basis, and MP2 in a quadruple-zeta one, in our DFT code (1 atoms): 4 s on 4 vCPUs (AMD EPYC).", "PBE0-D3(BJ) single points of the two unrelaxed fragments, in our DFT code (11 atoms): 11 s on 4 vCPUs (AMD EPYC)."]}